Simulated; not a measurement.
{"formula": "SrCu2TiS4", "space_group": "I222", "property": "spin–orbit splittings at the band edges", "method": {"name": "r²SCAN with spin–orbit coupling", "program": "dft", "known_error": "In our tests on 11 semiconductors with no atom heavier than tellurium, r²SCAN's split-off energies were typically 5% under the measured ones (in Carrier and Wei, arXiv:cond-mat/0403409), while its gaps are usually too narrow, and its spin splittings have had only one test against measurement (Sakano et al., arXiv:1205.3005)."}, "notes": ["The bands, and so the gap, were made self-consistent with spin–orbit coupling, with no atom moved.", "Coordinates of k are in the reciprocal axes of the conventional cell.", "The remaining notes are on the crystal's structure and ground state.", "r²SCAN puts Cu's and Ag's filled d levels too high, so such a compound's gap is typically 0.6 to 1.1 eV too narrow, and can close."], "caution": "Some of these results are doubtful; see the notes after them.", "values": {"r²SCAN_gap_without_the_coupling_eV": 0.52, "r²SCAN_gap_with_the_coupling_eV": 0.52, "valence_top_at": "zone-boundary point k = (0, 0, 1)", "conduction_bottom_at": "zone-boundary point k = (0, 0, 1)", "valence_spin_splitting_meV": 0, "valence_spin_splitting_coefficient_α_eV_Å": 0.11, "conduction_spin_splitting_meV": 0, "conduction_spin_splitting_coefficient_α_eV_Å": 0.06}, "structure": {"cell": {"a": 6.069, "b": 7.102, "c": 7.888}, "sites": [["Sr", "2a", 0, 0, 0], ["Cu", "4j", 0, 0.5, 0.1592], ["Ti", "2c", 0, 0, 0.5], ["S", "8k", 0.2113, 0.1852, 0.3281]], "relaxed_in": "r²SCAN", "starting_structure": "a calculated one from the Alexandria database"}, "ground_state": {"method": "r²SCAN", "program": "dft", "energy_above_hull_meV_per_atom": 81, "magnetic_order": "none"}, "notes_on_the_results": {"notes": ["r²SCAN's gap with the coupling, 0.52 eV, is well under HSE06's with spin–orbit coupling, 1.29, which can make the spin splittings many times too large.", "Without the coupling, neither edge is a threefold level that lies clear of the other bands, so no split-off energy is given.", "Spins at the valence edge: the band's two branches lie within 1 meV of each other. Near the zone-boundary point k = (0, 0, 1) they part by 2αk, with a linear coefficient α of 0.11 eV Å across [1 0 0] and next to nothing along it. The spins turn the opposite way to k as k goes round the point, in Dresselhaus's pattern. Their component along any one axis makes up at most 56% of their squared length, with each direction of k weighted by its splitting squared. Rashba's pattern makes up 0% of the spins' squared length, with the same weights.", "Spins at the conduction edge: the band's two branches lie within 1 meV of each other. Near the zone-boundary point k = (0, 0, 1) they part by 2αk, with a linear coefficient α of 0.06 eV Å along [0 0 1] and next to nothing across it. The spins keep mostly to one axis, along [0 0 1]. Their component along it makes up 98% of their squared length, with each direction of k weighted by its splitting squared. Rashba's pattern makes up 0% of the spins' squared length, with the same weights."]}, "run_times": {"this_property": ["r²SCAN+SOC single point with band energies (8 atoms, 96 k-points, with a search for the band edges over many further k-points): 23 s on 16 vCPUs (AMD EPYC)."]}}